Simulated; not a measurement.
{"formula": "Sr2CaMoO6", "space_group": "P2_1/c", "property": "point defect", "of": {"defect": "interstitial H"}, "method": {"name": "r²SCAN supercell at one k-point, searched from several starting structures in PBEsol, corrected for its size, and set against HSE06's band edges", "program": "VASP 6.6.1, with our DFT code for the band edges and the permittivity, and pydefect 0.10.1 for the correction", "known_error": "This sort of defect wasn't checked systematically, but donors' levels deeper than 0.1 eV were 0.4 eV from measured ones on average, and anion vacancies' 0.6 eV; formation energies were 0.5 eV off for Schottky and Frenkel pairs, nearly all in halides, and a like calculation of neutral oxygen vacancies was 0.8 eV off."}, "notes": ["Charges from +1 to −1 were calculated, in a supercell of 80 atoms whose images lie 11.5 Å apart. There, at one mean-value k-point, away from Γ, VASP relaxed eleven defect structures with PBEsol, and then, with r²SCAN, the best at each charge that the defect held. A relaxation stops, often at its first step in the second functional, once it is predicted to gain under 4 meV more in the first or 8 meV in the second, and that gain is counted. One that runs out of steps may have up to 50 meV left. The size correction (after Kumagai and Oba) uses a static permittivity of 21 to 25 by axis.", "Only its likeliest places were calculated, so a lower one may have been missed. Only the nearest neighbours are listed, so longer bonds may be left out. In such a compound of Mo, HSE06's gap may be too wide as well as too narrow, and the levels' depths err with it. The edges' error also passes into the formation energies of charged states, and of those with a shallow or localised carrier.", "The remaining notes are on the crystal's structure and ground state.", "The gap in r²SCAN is typically 20 to 30% too narrow, by our tests."], "caution": "Some of these results are doubtful; see the notes after them.", "values": {"host_band_gap_eV": 3.78, "stable_charges": [1, 0], "further_charges_may_be_stable": true, "transition_levels": [{"charges": "+1/0", "above_valence_band_eV": 3.09, "below_conduction_band_eV": 0.7, "kind": "electron localised at the defect"}], "formation_energy_with_fermi_level_at_valence_band_top_eV": {"+1": -2.15, "0": 0.94}, "formation_energy_with_fermi_level_in_mid_gap_eV": -0.25, "growth_for_these_energies": {"favours_the_defect": "most", "chemical_potentials_from_elements_at_0_K_eV": {"H": -0.71}, "in_equilibrium_with": ["H₂ gas at 1000 K and 1 bar"]}, "unpaired_electrons": {"+1": 0, "0": 1}, "capture_of_a_carrier": {"charge_before": 0, "captures": "hole", "zero_phonon_line_eV": 3.09, "relaxation_energy_eV": 0.92, "mean_phonon_energy_meV": 74, "huang_rhys_factor": 12.4, "classical_barrier_to_nonradiative_capture_eV": 1.27, "emission_peak_if_radiative_eV": 2.17, "emission_width_at_300_K_eV": 0.65}}, "structure": {"cell": {"a": 5.749, "b": 5.871, "c": 9.979, "beta": 124.98}, "sites": [["Sr", "4e", 0.2583, 0.044, 0.7486], ["Ca", "2a", 0, 0, 0], ["Mo", "2d", 0.5, 0, 0.5], ["O", "4e", 0.191, 0.0268, 0.2733], ["O", "4e", 0.2714, 0.687, 0.04], ["O", "4e", 0.3644, 0.2322, 0.0475]], "relaxed_in": "r²SCAN", "starting_structure": "a measured one from the Crystallography Open Database"}, "ground_state": {"method": "r²SCAN", "program": "our DFT code", "energy_above_hull_meV_per_atom": 0, "magnetic_order": "none"}, "notes_on_the_results": {"notes": ["Aligned by the mean electrostatic potential, HSE06's valence-band top lies 0.74 eV below r²SCAN's, and its conduction-band bottom 0.27 eV above r²SCAN's, whose gap is 2.78 eV with the supercell's settings. Unless it is said below, a deep level stays put while those edges move, so its depth changes by that edge's shift.", "At the level (+1/0) the electron is localised on a single Mo (one with 6 O neighbours). Its energy is taken from the orbital that it fills, in the distorted cell with that orbital empty, since r²SCAN would spread it out, and moves with the conduction-band bottom from r²SCAN to HSE06. It isn't known whether the defect can turn negative, since no starting structure put a second electron into the first one's distortion.", "At a charge of +1, it has 1 O at 0.99 Å. At a charge of 0 the defect has the localised electron. 72% of its orbital is on one Mo, with 22% in all on three O nearby. The Mo's 6 bonds to O, of 1.82 to 2.27 Å, lengthen by between 0.00 and 0.09 Å.", "At a charge of 0 the defect can capture a hole from the valence-band top, which frees 3.09 eV. The atoms then move, by 2.7 amu^½ Å in mass-weighted distance, and give 0.92 eV to phonons, so the emission peaks at 2.17 eV. Of that relaxation, 0.33 eV is the correction for the cell's size, mostly for the ions' polarisation beyond it. The motion and its forces are only those within the cell. By the forces that set off that motion, the phonons' mean energy is 74 meV, and so the Huang–Rhys factor is 12. That makes the band 0.62 eV wide at half its height in the cold, and 0.65 eV at 300 K. The two states' parabolas cross 1.3 eV up, which is the classical barrier to capture without light. Any error in HSE06's gap passes into these energies. Stiff modes rule the phonons' mean energy, so the Huang–Rhys factor is a lower bound. The hole is taken from its band's edge, though by this method it first traps itself in this crystal, by 0.89 eV, which would lower the zero-phonon line by as much. In our tests in GaN, this method's emission peaks were 0.15 to 0.9 eV too low.", "By this method an electron also traps itself in the perfect crystal, by 0.35 eV, so no more than the rest of its depth binds it to the defect.", "With the Fermi level at the valence-band top, the formation energy is 6.37 eV at a charge of −1. By these runs that charge is never stable, and in a larger cell the defect may not keep it.", "H₂ is taken as no richer than at 1000 K and 1 bar, and all else is at 0 K. Steam and hydrogen's other gaseous compounds are counted only as solids at 0 K, so in a crystal that hydrogen reduces easily the true formation energy is higher. With the Fermi level less than 2.15 eV above the valence-band top its energy is below zero, so it would form until it had pushed the Fermi level back."]}, "run_times": {"this_property": ["Our DFT code, r²SCAN single point (20 atoms, 36 k-points): 19 s on 4 vCPUs (AMD EPYC).", "Our DFT code, HSE06 single point with band energies (20 atoms, 36 k-points, bands at 6 k-points): 3.0 min on 16 vCPUs (AMD EPYC).", "Our DFT code, r²SCAN single point with band energies (20 atoms, 64 k-points, bands at 4 k-points): 29 s on 4 vCPUs (AMD EPYC).", "Our DFT code, r²SCAN DFPT Γ-point phonons, permittivity and Born charges with their ground state (20 atoms, 60 k-points, further k-points of its own for the field's response): 63 s on 16 vCPUs (AMD EPYC).", "pydefect, finite-size charge corrections, 17 runs: 2 to 3 s each on 4 vCPUs (Intel Xeon), summing to 35 s.", "Its runs, timed or not, include those on the perfect crystal, and any on an element, but not those behind its hull of competing phases."]}}